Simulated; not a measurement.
{"formula": "Y5In2O2", "space_group": "Imma", "property": "relaxed structure and formation energy", "method": {"name": "r²SCAN", "program": "dft", "known_error": "On compounds other than oxides and halides in our tests, it missed measured formation enthalpies by 0.06 eV per atom and volumes by 1.6% on average. Its competing phases and elements may have used any of our builds. Put on one zero, their energies agreed within 0.13 meV per atom in nine of ten, but about one magnetic run in fifty ended in another state."}, "notes": ["A learned potential took the relaxation's first steps, and DFT finished it. No distortion of lower symmetry was looked for, except any that an order of spins or orbitals brings, so the crystal may be unstable against one.", "The hull is built from a list of measured and predicted phases of these elements, in the same method. Most of those were relaxed by a learned potential and then loosely by DFT, which in a few left the potential's cell as it was.", "In our tests the cohesive energies of 22 transition metals missed by 0.4 eV per atom on average, and a compound carries its elements' errors in proportion.", "The states at the Fermi level are averaged over about 0.1 eV.", "A label such as Y1 counts that element's sites, in the structure's order.", "The formation energy is relative to hcp Y (ferromagnetic in r²SCAN, unlike the real metal; the moments lower that metal by about 40 meV per Y atom), tetragonal In and O₂ molecules.", "Our list of phases has no other structure of this formula, so none was compared."], "structure": {"cell": {"a": 6.734, "b": 18.647, "c": 6.786}, "sites": [["Y", "4c", 0.25, 0.25, 0.25], ["Y", "8g", 0.25, 0.0084, 0.25], ["Y", "8h", 0, 0.1371, 0.9402], ["In", "8h", 0, 0.124, 0.4825], ["O", "4a", 0, 0, 0], ["O", "4e", 0, 0.25, 0.0319]], "relaxed_in": "r²SCAN", "before_relaxation": {"source": "a calculated one from the Alexandria database", "space_group": "Imma", "cell": {"a": 6.774, "b": 18.718, "c": 6.83}, "sites": [["Y", "4c", 0.25, 0.25, 0.25], ["Y", "8g", 0.25, 0.0079, 0.25], ["Y", "8h", 0, 0.1364, 0.9421], ["In", "8h", 0, 0.1242, 0.4834], ["O", "4a", 0, 0, 0], ["O", "4e", 0, 0.25, 0.0308]]}}, "values": {"formation_energy_eV_per_atom": -1.683, "energy_above_hull_meV_per_atom": 80, "cohesive_energy_eV_per_atom": 5.14, "band_gap_eV": 0.0, "states_at_fermi_level_per_eV_per_atom": 0.44, "unenhanced_sommerfeld_coefficient_mJ_per_K2_per_mol_of_atoms": 1.04, "density_g_per_cm3": 5.5, "volume_Å3_per_atom": 23.67, "magnetic_order": "none", "dimensions_of_bonding": 3, "is_polar": false, "nearest_neighbours_Å": {"Y–O": 2.2, "Y–In": 3.12}, "neighbours": {"Y1": "2 O at 2.24 Å (180° apart), 4 In at 3.29 Å and 6 Y (2 at 3.37 and 4 at 3.42 Å)", "Y2": "2 O at 2.40 Å (173° apart), 4 In (2 at 3.16 and 2 at 3.50 Å) and 8 Y at 3.37 to 3.61 Å", "Y3": "2 O at 2.20 and 2.59 Å (155° apart), 4 In (1 at 3.12, 2 at 3.42 and 1 at 3.69 Å) and 6 Y (2 at 3.42, 2 at 3.44 and 2 at 3.61 Å)", "In": "10 Y at 3.12 to 3.69 Å", "O1": "6 Y (4 at 2.40 and 2 at 2.59 Å) [OY₆ octahedron]", "O2": "4 Y (2 at 2.20 and 2 at 2.24 Å)"}, "lowest_mixture_of_other_formulas": [{"formula": "Y2In", "space_group": "P6_3/mmc", "share_of_atoms": 0.444, "formation_energy_eV_per_atom": -0.495, "structure_is_from": "the Materials Project"}, {"formula": "Y2O3", "space_group": "Ia-3", "share_of_atoms": 0.37, "formation_energy_eV_per_atom": -3.871, "structure_is_from": "the Materials Project"}, {"formula": "Y3In2", "space_group": "I4/mcm", "share_of_atoms": 0.185, "formation_energy_eV_per_atom": -0.592, "structure_is_by_analogy": true}], "energy_above_that_mixture_meV_per_atom": 80}, "notes_on_the_results": {"notes": ["No lower state came from starting with parallel or opposed spins."]}, "run_times": {"relaxation_and_ground_state": ["The learned potential PET-MAD, first guess at the structure, which DFT may not use (18 atoms): 13 s on 4 vCPUs (AMD EPYC).", "r²SCAN single point, 5 runs (18 atoms): from 17 s (72 k-points, light settings) to 43 s (24 k-points, spin-polarised) on 4 vCPUs, summing to 2.7 min.", "r²SCAN single point, 7 runs (18 atoms, 72 k-points, spin-polarised, light settings): 9 to 54 s each on 16 vCPUs, summing to 2.1 min.", "r²SCAN relaxation (18 atoms, 120 k-points, 6 steps): 4 s on one H100 GPU.", "r²SCAN single point with band energies (18 atoms, 120 k-points, bands at 108 k-points): 15 s on 16 vCPUs (AMD EPYC).", "Together these used 50 vCPU-minutes and 4 s of an H100."]}}